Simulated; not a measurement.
{"formula": "MgO", "space_group": "Fm-3m", "property": "point defect", "of": {"defect": "interstitial Co"}, "method": {"name": "HSE06 supercell at one k-point, with the atoms relaxed from where r²SCAN left them after a search in PBEsol, and corrected for its size, with r²SCAN's changes of energy in a larger supercell of 160 atoms", "program": "VASP 6.6.1, with our DFT code for the band gap and the permittivities, and pydefect 0.10.1 for the correction", "known_error": "Twelve levels of V to Ni in five semiconductors, none an oxide or halide, lay 0.2 eV too near the valence band on average and up to 0.75; those tests had no larger supercell and no relaxation in the hybrid. This method failed a later check on impurities of many sorts, though it would have passed without the cases in Ge. It missed 11 of 52 measured levels, and we allowed at most a fifth. With each missed one put at a band edge, it was off by 17% of the gap on average, and a guess of mid-gap by 24%. That leaves out 54 more, which it hadn't settled or hadn't been run for. Of the 33 in hosts other than Ge it missed 2, and was off by 9%, against that guess's 24%."}, "notes": ["Where Co has a partly filled d or f shell, its levels are less sure, since its starting structures and spins come from semilocal functionals, and a hybrid too can misplace such a shell.", "Only its likeliest places were calculated, so a lower one may have been missed. Only the nearest neighbours are listed, so longer bonds may be left out.", "The remaining notes are on the crystal's structure and ground state.", "The gap in r²SCAN is typically 20 to 30% too narrow, by our tests."], "caution": "Some of these results are doubtful; see the notes after them.", "values": {"host_band_gap_eV": 6.54, "stable_charges": [3, 2, 1, 0, -1], "transition_levels": [{"charges": "+3/+2", "above_valence_band_eV": 0.32, "below_conduction_band_eV": 6.22}, {"charges": "+2/+1", "above_valence_band_eV": 2.68, "below_conduction_band_eV": 3.86}, {"charges": "+1/0", "above_valence_band_eV": 4.96, "below_conduction_band_eV": 1.58}, {"charges": "0/-1", "above_valence_band_eV": 6.44, "below_conduction_band_eV": 0.1}], "capture_of_a_carrier": {"charge_before": 2, "captures": "electron", "zero_phonon_line_eV": 3.86, "relaxation_energy_eV": 1.65, "mean_phonon_energy_meV": 73, "huang_rhys_factor": null, "classical_barrier_to_nonradiative_capture_eV": 0.74, "emission_peak_if_radiative_eV": 2.21, "emission_width_at_300_K_eV": 0.87}}, "structure": {"cell": {"a": 4.204}, "sites": [["Mg", "4a", 0, 0, 0], ["O", "4b", 0.5, 0.5, 0.5]], "relaxed_in": "r²SCAN", "starting_structure": "a measured one from the Crystallography Open Database"}, "ground_state": {"method": "r²SCAN", "program": "our DFT code", "energy_above_hull_meV_per_atom": 0, "magnetic_order": "none"}, "notes_on_the_results": {"notes": ["Charges from +3 to −1 were calculated, in a supercell of 78 atoms whose images lie 9.9 Å apart. There, at one mean-value k-point, away from Γ, VASP relaxed 22 defect structures with PBEsol, and then, with r²SCAN, the best at each charge that the defect held. A relaxation stops, often at its first step in the second functional, once it is predicted to gain under 4 meV more in the first or 8 meV in the second, and that gain is counted. One that runs out of steps may have up to 50 meV left. The size correction (after Kumagai and Oba) uses a static permittivity of 9.8.", "VASP then relaxed the perfect cell and five of the defect's structures in HSE06, on the same lattice. The perfect cell's atoms hardly moved. The valence-band top is the perfect cell's highest level, moved by r²SCAN's step from its k-point to the true top, and the gap of 6.5 eV is HSE06's by our DFT code.", "With r²SCAN, VASP also relaxed the states that are stable or nearly so in a larger supercell, of 160 atoms whose images lie 12.6 Å apart, and corrected them likewise. That changed their energies by −0.17 eV at +3, −0.13 eV at +2, −0.08 eV at +1, −0.10 eV at 0 and −0.11 eV at −1. HSE06 wasn't run in that cell, and its energies at those charges are given the same changes.", "As the Fermi level rises through the gap, the defect's charge goes from +3 to +2, then +1, then 0, then −1. (+3/+2) lies 0.32 eV above the valence-band top and 6.22 eV below the conduction-band bottom. (+2/+1) lies 2.68 eV above the valence-band top and 3.86 eV below the conduction-band bottom. (+1/0) lies 4.96 eV above the valence-band top and 1.58 eV below the conduction-band bottom. (0/−1) lies 6.44 eV above the valence-band top and 0.10 eV below the conduction-band bottom.", "Counting from the valence-band top, the study from r²SCAN's energies, in the same gap, has (+3/+2) at 0.80 eV; (+2/+1) at 2.73 eV; (+1/0) at 4.83 eV; (0/−1) at 6.26 eV.", "At a charge of +3, with four unpaired electrons and 73% of the atoms' spin on one Co, it has 4 O at 1.74 to 1.88 Å. At a charge of +2, with three unpaired electrons and 85% of the atoms' spin on one Co, it has 4 O at 1.82 to 1.94 Å and 1 Mg at 2.22 Å. At a charge of +1, with two unpaired electrons and 92% of the atoms' spin on one Co, it has 3 O at 1.87 Å and 1 Mg at 2.10 Å, and one Mg atom has moved 0.9 Å away from it. At a charge of 0, with one unpaired electron and 92% of the atoms' spin on one Co, it has 2 O at 1.79 Å and 2 Mg at 2.05 Å. At a charge of −1, it has 2 O at 1.85 Å and 2 Mg at 2.05 Å.", "The defect's own relaxation in HSE06 gained 0.01 eV at +3, 0.03 eV at +2, 0.02 eV at +1, 0.01 eV at 0 and 0.02 eV at −1.", "At a charge of +2 the defect can capture an electron from the conduction-band bottom, which frees 3.86 eV. The atoms then move, by 5.6 amu^½ Å in mass-weighted distance, and give 1.65 eV to phonons, so the emission peaks at 2.21 eV. Of that relaxation, 0.56 eV is the correction for the cell's size, mostly for the ions' polarisation beyond it. The motion and its forces are only those within the cell. By the forces that set off that motion, the phonons' mean energy is 73 meV, and so the Huang–Rhys factor is 23. That makes the band 0.82 eV wide at half its height in the cold, and 0.87 eV at 300 K. The two states' parabolas cross 0.74 eV up, which is the classical barrier to capture without light. Any error in HSE06's gap passes into these energies. Stiff modes rule the phonons' mean energy, and far softer ones the atoms' motion, so that Huang–Rhys factor can't be trusted. This isn't the light of a transition within Co's own d or f shells, which wasn't calculated. In our one test, HSE06 put the emission of C in GaN 0.6 eV too low.", "The level (0/−1) lies so near the conduction-band bottom that the charge −1 may not be stable. HSE06 often makes so wide a gap too narrow, by a few tenths of an eV or, in the widest, by over 2 eV, so levels may lie further from one edge or both than is given, and one just inside the true gap may be missed.", "The functionals r²SCAN, HSE06 and DD-RSH-CAM agree that this defect can turn positive (a donor level) or negative (an acceptor level), and that it is stable at a charge of +3, +2, +1, 0 and −1. A level counts here however deep it is, and needn't dope the crystal. Further charges may be stable in r²SCAN and DD-RSH-CAM. Of the levels that can be compared, (+2/+1) differs most: r²SCAN, HSE06 and DD-RSH-CAM put it 42%, 41% and 59% of the way up their gaps, and differ by 18% of the gap. These results aren't independent: each hybrid starts from r²SCAN's structures and spins and tries no other charge, and r²SCAN takes HSE06's band edges.", "Across a series of dopants between the atoms in this crystal, r²SCAN, HSE06 and DD-RSH-CAM mostly agree on the trend of the levels that all three give as values. Among 10 dopants, 93 pairs of those levels have the same charges and lie at least 5% of the gap apart in some functional, and all three put 79 of these pairs in the same order. That leaves out any level that one of them doesn't settle, on which they may agree less. On whether a dopant can turn positive, negative, both or neither anywhere in the gap, they agree for 8 of the 9 whose stable charges all three give.", "The remaining notes are on the crystal's structure and ground state.", "Learned potentials relaxed some other structures of this formula and put them higher, and DFT didn't calculate them, so one may still be lower."]}, "run_times": {"this_property": ["Our DFT code, r²SCAN single point (2 atoms, 8×8×8 k-mesh): 4 s on 4 vCPUs (Intel Xeon).", "Our DFT code, HSE06 single point (2 atoms, 7×7×7 k-mesh): 2 s on 16 vCPUs (Intel Xeon).", "Our DFT code, r²SCAN single point with band energies (2 atoms, 10×10×10 k-mesh, bands at 4 k-points): 6 s on 4 vCPUs (Intel Xeon).", "Our DFT code, r²SCAN DFPT Γ-point phonons, permittivity and Born charges with their ground state (2 atoms, 8×8×8 k-mesh, further k-points of its own for the field's response): 7 s on 4 vCPUs (Intel Xeon).", "pydefect, finite-size charge corrections, 33 runs: 2 to 4 s each on 4 vCPUs, summing to 81 s.", "Its runs, timed or not, include those on the perfect crystal, and the semilocal search for the defect's structures."]}}